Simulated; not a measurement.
{"formula": "Zr5Si3", "space_group": "P6_3/mcm", "property": "relaxed structure and ground state", "method": {"name": "vdW-DF2", "program": "VASP 6.6.1", "in_general": "The crystal is relaxed with density functional theory in VASP, a plane-wave PAW code, using vdW-DF2, a nonlocal van der Waals functional, with spin. DFT starts from a learned potential's guess (PET-MAD or PET-OMat) where that lies near the starting structure, and from the starting structure too where the guess goes far. A few collinear magnetic orders are tried wherever a moment survives, and the relaxation keeps the starting symmetry unless such an order lowers it. All this is at 0 K, for perfectly ordered crystals, without zero-point energy, spin–orbit coupling or a Hubbard U. VASP gives the energies, forces and stresses, and our own optimiser moves the atoms and the cell, with the stress corrected for the finite cutoff."}, "structure": {"cell": {"a": 8.116, "c": 5.696}, "sites": [["Zr", "4d", "1/3", "2/3", 0], ["Zr", "6g", 0.2545, 0, 0.25], ["Si", "6g", 0.6126, 0, 0.25]], "relaxed_in": "vdW-DF2", "starting_structure": "a measured one from the Crystallography Open Database", "before_relaxation": {"space_group": "P6_3/mcm", "cell": {"a": 7.886, "c": 5.558}, "sites": [["Zr", "4d", "1/3", "2/3", 0], ["Zr", "6g", 0.25, 0, 0.25], ["Si", "6g", 0.61, 0, 0.25]]}}, "values": {"volume_Å3_per_atom": 20.31, "density_g_per_cm3": 5.52, "formation_energy_eV_per_atom": -0.597, "band_gap_eV": 0.0, "magnetic_order": "none"}, "measured": ["Measured at an unlisted temperature: a = 7.886 Å and c = 5.558 Å (Monatshefte für Chemie 84, 677, 1953; COD 1540890). The relaxed volume is 8.6% larger. In the measured cell, the relaxed fractional coordinates put every atom within 0.04 Å of its measured place."], "notes_on_the_results": {"notes": ["Relaxed Zr₅Si₃: space group P6_3/mcm, 16 atoms in the primitive cell, 20.31 Å³ per atom, 5.52 g/cm³", "Neighbours: Zr1 has 8 Zr (2 at 2.85 and 6 at 3.39 Å) and 6 Si at 2.89 Å. Zr2 has 5 Si (2 at 2.77, 1 at 2.91 and 2 at 3.05 Å) and 10 Zr (4 at 3.39, 4 at 3.52 and 2 at 3.58 Å). Si has 9 Zr at 2.77 to 3.05 Å. The shortest Si–Si distance is 3.38 Å.", "Formation energy: −0.597 eV per atom, from hcp Zr (space group P6_3/mmc) and Si (space group Fd-3m).", "Magnetism: no moments. No lower state came from starting with parallel spins.", "Band gap (vdW-DF2): none, so it is a metal. The density of states at the Fermi level, averaged over about 0.1 eV, is 0.46 per eV per atom."]}, "run_times": {"this_calculation": ["VASP, vdW-DF2 single point, 4 runs (16 atoms): from 59 s (96 k-points, light settings) to 91 s (175 k-points) on 32 vCPUs, summing to 5.0 min.", "The learned potential PET-OMat, finite-difference Hessian to precondition DFT's relaxation (16 atoms): 11 s on 4 vCPUs (Intel Xeon).", "VASP, vdW-DF2 relaxation (16 atoms, 96 k-points, 4 steps): 4.7 min on 32 vCPUs (AMD EPYC).", "VASP, vdW-DF2 single point with band energies (16 atoms, 175 k-points, bands at 64 k-points): 2.6 min on 32 vCPUs (AMD EPYC).", "Together these used 6.6 vCPU-hours."]}}